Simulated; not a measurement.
{"step": "Ta(N(CH3)2)3(NH3)* → Ta(N(CH3)2)3* + NH3*", "face": "ε-TaN(10-11)", "about": "Part of a network of reactions for the thermal atomic layer deposition of TaN on itself. The slab was cut from the crystal at rev-vdW-DF2's lattice (a = 5.210, c = 2.913 Å), and is 9.2 Å thick, with its lowest 58% of atoms held and N outermost. In rev-vdW-DF2 it had the lowest surface energy of 12 endings with the film's own formula, of 4 low-index faces that aren't polar, each in its smallest cell. In rev-vdW-DF2's tests of this slab with Cl, CO and an adatom, a finer k-mesh than the energies' moved an energy of adsorption by up to 0.02 eV (0.7%), a wider cell (where the site was the same) by 0.006 eV (0.3%), and more held layers by 0.03 eV (1.1%), where the percentages are of those energies' mean size. Vibrations are taken on a rigid slab, so by the reduced mass the stretch of a bond to one of its N, other than H's, can be a quarter or more too low. The film is taken to be this form of the crystal, though it may grow in another, or be amorphous.", "method": "Plane-wave PAW DFT in our DFT code. rev-vdW-DF2 made the structures and vibrations, from starts that learned potentials proposed, and r²SCAN+rVV10, optB88-vdW and RPBE are single points on those structures. optB88-vdW is close kin to rev-vdW-DF2, so their agreement shows little, and RPBE has no dispersion, so it binds large fragments too weakly. A star marks what is adsorbed. Each fragment is alone in its cell on a clean face, where a film that grows is crowded and rough. Energies are electronic, with no zero-point energy unless they say so. The slab is Ta84N84, with its lowest 98 atoms held, in a cell of 1.96 nm² by 27.5 Å, with a dipole correction. Its k-mesh is 2×2 shifted for structures and 2×2 shifted for energies, which are extrapolated from a Gaussian smearing of 0.2 eV. Each energy had a search for lower electronic states. rev-vdW-DF2's also tested for a magnet, and the other methods have spin only where it found one. Wavenumbers are with the slab held still, so by the reduced mass the stretch of a bond to one of its atoms is too low, by up to about half where that atom is much the lighter. Reactants and products are each at their lowest found, and apart, from runs that aren't among those timed here. Atoms count as bonded within 1.22 times the sum of their covalent radii plus 0.1 Å, and hollows of different stacking aren't told apart.", "search": "The learned potential PET-MAD began 18 scans and 40 guesses with the bonds half made, and refined the lowest, which it also tried at 24 other places. Another learned potential climbed from 32 copies of the lowest tops. DFT tried 2 of the lowest paths, and a lower one may exist. Moves between sites and conformers are taken to be faster than the step. One calculator jumped between all these structures, which is the likely cause of any warning on its trajectory's energy.", "known_errors": ["Against 15 barriers of small molecules on Ru, Rh, Ir and NiAl, derived from measurements (three are those of functionals that match molecular beams, one of them RPBE), the mean absolute error was 0.41 eV (46% of the mean size) in rev-vdW-DF2, 0.50 (55%) in r²SCAN+rVV10, 0.35 (39%) in optB88-vdW and 0.16 (18%) in RPBE. On average rev-vdW-DF2 put the 7 from the gas 0.56 eV (77%) too low, the 5 splittings on the surface 0.29 eV (31%) too low and the 3 recombinations 0.28 eV (22%) too high. In rev-vdW-DF2, 29 differences between them of over 0.2 eV (0.87 on average) were 58% off, and 86% had the right sign. So rev-vdW-DF2 missed our pass mark (0.2 eV and 25%, with differences under 50% off and 85% right in sign). RPBE met it. Trends between faces are barely tested. No measured case had a halogen, a precursor or a large ligand, or was on Mo or a silicide.", "In all 26 whole reactions that were checked against tabulated enthalpies (of metal halides, carbonyls and RuO₄), all four methods put the way from the gaseous precursor to the film too far uphill, by a mean 1.6 to 1.9 eV a molecule (47% to 57% of the mean size). Their spread doesn't show this error, and how it's shared among the steps is unknown.", "A random 162 steps were searched again on PET-MAD alone, about three times as hard and from another seed. In rev-vdW-DF2 its top was over 0.1 eV lower (about 14% of a typical barrier) in 24, and that much higher in 11. Only 10 of the lower ones were converged saddles that lead to the products, and those were at most 0.5 eV lower.", "As a test of the program alone, VASP made r²SCAN+rVV10 single points on the same structures for 1099 steps of smaller fragments without spin. Its barriers differed from our DFT code's by a mean 0.004 eV (0.6% of their mean size), and by at most 0.03."], "outcome": "The top is a saddle that was converged on DFT's forces, with a negative curvature along its mode. DFT relaxations from its two sides gave the structures before and after it. Those could stop at 0.05 eV/Å, so either may be a shelf and no true minimum.", "top_above_the_reactants_eV": {"rev-vdW-DF2": 0.59, "r²SCAN+rVV10": 0.64, "optB88-vdW": 0.56, "RPBE": 0.27, "range": "0.37 eV, 72% of their mean size (0.08 eV without RPBE)"}, "reaction_energy_eV": {"rev-vdW-DF2": -1.02, "r²SCAN+rVV10": -1.04, "optB88-vdW": -1.02, "RPBE": -1.29, "range": "0.27 eV, 25% of their mean size (0.02 eV without RPBE)", "signs": "agree"}, "rates": {"about": "By transition-state theory, at kT/h over the highest in free energy of the top and the two sides, with no tunnelling, diffusion or count of equivalent paths. Where two fragments meet, a constant is per site, and is to be multiplied by both coverages. The adsorbate's atoms vibrate harmonically on a rigid slab, with imaginary modes and those under 50 cm⁻¹ raised to that, which understates the entropy of what is loosely bound.", "°C": [200, 300, 400], "forward": {"rev-vdW-DF2_zero_point_change_to_the_top_eV": -0.05, "rev-vdW-DF2_prefactor_over_the_top_at_300_°C_per_s": "4.1e+13", "log10_rate_constant_per_s": {"rev-vdW-DF2": [7.8, 8.9, 9.7], "r²SCAN+rVV10": [7.2, 8.4, 9.3], "optB88-vdW": [8.1, 9.1, 9.9], "RPBE": [11.1, 11.6, 12.0], "range": [3.9, 3.2, 2.7], "range_without_RPBE": [0.9, 0.7, 0.6]}}, "backward": {"rev-vdW-DF2_zero_point_change_to_the_top_eV": 0.02, "rev-vdW-DF2_prefactor_over_the_top_at_300_°C_per_s": "1.4e+12", "log10_rate_constant_per_s": {"rev-vdW-DF2": [-5.2, -2.2, 0.0], "r²SCAN+rVV10": [-6.0, -2.8, -0.6], "optB88-vdW": [-4.9, -1.9, 0.2], "RPBE": [-4.7, -1.7, 0.3], "range": [1.3, 1.1, 0.9], "range_without_RPBE": [1.1, 0.9, 0.8]}}}, "in_rev-vdW-DF2": {"apart": {"Ta(N(CH3)2)3(NH3)*": "Ta to 1 N and 4 Ta; N to 1 Ta (×2)", "Ta(N(CH3)2)3*": "Ta to 1 N and 4 Ta; N to 1 Ta (×2)", "NH3*": "N to 1 Ta"}, "along_the_path": {"before": {"eV_against_the_top_on_the_structures_mesh": -0.58, "parting_Ta1–N29_Å": 2.31, "bonded": "Ta to 1 N and 4 Ta; N to 1 Ta (×2)"}, "top": {"eV_against_the_top_on_the_structures_mesh": 0.0, "parting_Ta1–N29_Å": 3.56, "bonded": "Ta to 1 N and 4 Ta; N to 1 Ta (×2)"}, "after": {"eV_against_the_top_on_the_structures_mesh": -1.53, "parting_Ta1–N29_Å": 6.62, "bonded": "Ta to 1 N and 4 Ta; N to 1 Ta (×3)"}}, "at_the_top": {"bonds_to_the_slab_Å": {"Ta1–N(s)": [2.22], "Ta1–Ta(s)": [2.84, 3.02, 3.26, 3.26], "N6–Ta(s)": [2.21], "N15–Ta(s)": [2.19]}, "own_bonds_Å": {"Ta1–N6": 2.29, "C2–N6": 1.49, "N6–C7": 1.49, "Ta1–N15": 2.24, "C11–N15": 1.49, "N15–C16": 1.48, "Ta1–N24": 2.0, "C20–N24": 1.46, "N24–C25": 1.45}, "bader_charge_e": 0.04, "bader_charges_e": {"Ta1": 1.62, "C2": 0.3, "N6": -1.2, "C7": 0.29, "C11": 0.29, "N15": -1.19, "C16": 0.32, "C20": 0.31, "N24": -1.1, "C25": 0.34, "N29": -1.03}, "work_function_eV": {"clean": 4.27, "with_it": 3.45}, "d_band_centre_of_the_bonded_atoms_when_clean_eV": 0.9, "largest_move_of_a_slab_atom_Å": 0.22, "wavenumbers_cm-1": "88i 48 63 67 76 91 97 124 130 140 144 162 201 206 212 233 245 260 265 271 278 285 292 299 312 319 341 346 371 384 393 435 437 501 508 525 873 892 929 992 1010 1037 1049 1074 1077 1079 1083 1089 1108 1127 1127 1134 1193 1198 1231 1379 1381 1383 1402 1406 1409 1414 1420 1421 1427 1430 1433 1437 1440 1447 1449 1455 1463 1606 1624 2860 2866 2895 2898 2901 2911 2912 2924 2946 2950 2951 2964 2965 2977 3037 3043 3044 3048 3313 3433 3478", "structure_Å": "Ta1 0.00 0.00 1.37; C2 -1.49 2.54 2.55; H3 -2.28 3.30 2.43; H4 -1.45 2.25 3.61; H5 -0.54 2.98 2.25; N6 -1.82 1.34 1.71; C7 -3.10 0.83 2.25; H8 -3.44 -0.05 1.69; H9 -3.00 0.58 3.32; H10 -3.88 1.61 2.17; C11 2.16 -1.95 2.48; H12 2.71 -2.91 2.41; H13 1.90 -1.78 3.54; H14 2.83 -1.15 2.14; N15 0.93 -2.01 1.65; C16 0.16 -3.17 2.16; H17 -0.78 -3.29 1.62; H18 -0.03 -3.04 3.24; H19 0.74 -4.09 2.02; C20 0.49 0.59 4.22; H21 0.28 1.53 4.76; H22 1.24 0.03 4.81; H23 -0.44 -0.01 4.18; N24 1.00 0.85 2.87; C25 2.22 1.63 2.89; H26 3.02 1.12 3.47; H27 2.04 2.62 3.37; H28 2.58 1.79 1.86; N29 -2.33 -1.86 3.31; H30 -3.07 -1.50 3.91; H31 -2.09 -2.79 3.67; H32 -2.76 -2.01 2.39; Ta(s) 0.57 0.87 -1.28; Ta(s) -1.85 -1.55 -0.83; Ta(s) 1.43 -1.91 -0.48; Ta(s) -2.05 1.78 -0.44; N(s) 1.87 0.05 0.17"}}, "notes": ["Whatever has over nine atoms other than H is in a wider cell than the rest. Each energy is taken against its own cell's clean slab."], "run_times": ["a search for a fragment's poses with the learned potential PET-MAD (200 atoms): 2,760 s on 16 vCPUs (Intel Xeon).", "a search for a step's saddles with the learned potential PET-MAD (200 atoms): 1,817 s on 16 vCPUs (AMD EPYC).", "rev-vdW-DF2 search for a saddle and its ends in our DFT code, with the learned potential PET-MAD choosing the steps (200 atoms): 18,753 s on 16 vCPUs (Intel Xeon).", "rev-vdW-DF2 relaxation of a slab in our DFT code (168 atoms): 202 s on 16 vCPUs (Intel Xeon).", "a run of our DFT code that needed more memory, 2 runs (168 to 200 atoms): 312 to 455 s each on 16 vCPUs (AMD EPYC, Intel Xeon).", "rev-vdW-DF2 single point on a slab in our DFT code, with a search for lower electronic states, 2 runs (168 to 200 atoms): 890 to 1,175 s each on 32 vCPUs (AMD EPYC).", "r²SCAN+rVV10 single point on a slab in our DFT code, with a search for lower electronic states, 2 runs (168 to 200 atoms): 941 to 1,000 s each on 16 vCPUs (AMD EPYC, Intel Xeon).", "optB88-vdW single point on a slab in our DFT code, with a search for lower electronic states, 2 runs (168 to 200 atoms): 496 to 865 s each on 16 vCPUs (Intel Xeon).", "RPBE single point on a slab in our DFT code, with a search for lower electronic states, 2 runs (168 to 200 atoms): 258 to 431 s each on 16 vCPUs (AMD EPYC, Intel Xeon).", "rev-vdW-DF2 single point on a slab in our DFT code, with a search for lower electronic states (168 atoms): 192 s on 16 vCPUs (AMD EPYC).", "searches for saddles and their ends with a learned potential, and not DFT (200 atoms): 46 s on one shared H100.", "rev-vdW-DF2 force constants of an adsorbate by finite differences in our DFT code, 6 runs (200 atoms): 3,729 to 12,627 s each on 16 vCPUs (AMD EPYC, Intel Xeon)."]}